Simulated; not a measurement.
{"formula": "TiRh", "space_group": "P4/mmm", "property": "phonon-limited electrical resistivity", "method": {"name": "An attempt at harmonic phonons and their coupling to the electrons by linear response in r²SCAN, without spin–orbit coupling", "program": "dft", "known_error": "In our tests, several metals that have been made had an imaginary phonon in PBEsol, and of the 48 that didn't, three had one in r²SCAN."}, "notes": ["The run wasn't on the structure given, but on the one to which it relaxes again in r²SCAN without moments.", "The remaining notes are on the crystal's structure and ground state.", "A real form can lie above another if it is made at high pressure or temperature. DFT can also misrank two forms, as r²SCAN puts rutile above anatase, and hcp Co above bcc."], "caution": "The crystal's structure or ground state is in some doubt; see the notes after the results.", "values": {"resistivity_300K_microohm_cm": null}, "structure": {"cell": {"a": 2.945, "c": 3.395}, "sites": [["Ti", "1a", 0, 0, 0], ["Rh", "1d", 0.5, 0.5, 0.5]], "relaxed_in": "r²SCAN", "starting_structure": "a calculated one from the Materials Project"}, "ground_state": {"method": "r²SCAN", "program": "dft", "energy_above_hull_meV_per_atom": 24, "magnetic_order": "antiferromagnetic", "kind_of_order_is_decided_in_this_method": false}, "notes_on_the_results": {"notes": ["No value is given. The ground state has moments, which a run in PBEsol didn't keep, and this calculation is of the crystal without them.", "In r²SCAN it has an imaginary harmonic phonon, of 14.9i meV at q = (0.17, 0.17, 0.5) in the reciprocal axes of the cell that is given. The crystal may distort, or be held by its atoms' own motion, or the functional may be wrong. In that phonon, Ti has 50% of the atoms' mean square displacement and Rh 50%. That displacement is 50% in the plane of a and b and 50% along c. Of the mean square motion between Ti and its nearest neighbours (Rh and Ti), 21% is along the bonds and the rest across them.", "The remaining notes are on the crystal's structure and ground state.", "The crystal lies 24 meV per atom above another structure of this formula, one built by analogy with a form of ZrRh, in space group Cmcm.", "The magnetic order is undecided, since the lowest states are too close to rank with confidence. DFT often gives a metal weak moments that the real one lacks, so this one's may not be real."]}, "run_times": {"this_property": ["r²SCAN single point (2 atoms, 288 k-points): 5 s on 4 vCPUs (AMD EPYC).", "r²SCAN relaxation, 2 runs (2 atoms, 4 steps): 13 s (2,880 k-points) and 19 s (6,776 k-points) on 4 vCPUs (AMD EPYC).", "r²SCAN DFPT electron–phonon coupling with its ground state, Boltzmann resistivity and Eliashberg equations, stopped early after an imaginary phonon (2 atoms, 1,458 k-points, 54-point q-mesh): 46 s on 16 vCPUs (AMD EPYC).", "Together these used 15 vCPU-minutes."]}}